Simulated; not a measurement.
{"formula": "Cs3Au2F", "space_group": "Cmcm", "property": "electric field gradients and quadrupole couplings", "method": {"name": "r²SCAN", "program": "dft", "known_error": "These runs use's own PAW data, which differ from the ground state's."}, "notes": ["The gradients are for atoms at rest. Vzz is the tensor's principal value of largest size. A coupling is the size of eQVzz/h, for the isotope's tabulated quadrupole moment Q (Stone, IAEA, INDC(NDS)-0833, 2021). A site's number counts its element's sites in the structure's order.", "Spin–orbit coupling is left out, which can move the gradients at and beside Au. In our tests it moved some heavy elements' by next to nothing, and Bi's in Bi₂Se₃ by over half.", "The remaining notes are on the crystal's structure and ground state.", "In an intermetallic compound, boride, carbide or silicide of a transition metal, the gap in r²SCAN can be too wide as well as too narrow."], "caution": "Some of these results are doubtful; see the notes after them.", "structure": {"cell": {"a": 4.61, "b": 25.215, "c": 8.223}, "sites": [["Cs", "4c", 0, 0.2189, 0.25], ["Cs", "8f", 0, 0.4169, 0.0056], ["Au", "4c", 0, 0.0023, 0.25], ["Au", "4c", 0, 0.8336, 0.25], ["F", "4c", 0, 0.6561, 0.25]], "relaxed_in": "r²SCAN", "starting_structure": "a calculated one from the Alexandria database"}, "values": {"sites": {"Cs1": {"Vzz_1e21_V_per_m2": 14.4, "asymmetry": 0.64, "isotope": "133Cs", "quadrupole_coupling_size_MHz": 1.19, "highest_NQR_line_MHz": 0.244}, "Cs2": {"Vzz_1e21_V_per_m2": -6.84, "asymmetry": 0.02, "isotope": "133Cs", "quadrupole_coupling_size_MHz": 0.567, "highest_NQR_line_MHz": 0.122}, "Au1": {"Vzz_1e21_V_per_m2": -3.52, "asymmetry": 0.46, "Vzz_axis": "along c", "isotope": "197Au", "quadrupole_coupling_size_MHz": 46.5, "highest_NQR_line_MHz": 24.1}, "Au2": {"Vzz_1e21_V_per_m2": 1.24, "asymmetry": 0.36, "Vzz_axis": "along c", "isotope": "197Au", "quadrupole_coupling_size_MHz": 16.3, "highest_NQR_line_MHz": 8.35}, "F": {"Vzz_1e21_V_per_m2": 0.166, "asymmetry": 0.86}}}, "ground_state": {"method": "r²SCAN", "program": "dft", "energy_above_hull_meV_per_atom": 50, "magnetic_order": "none"}, "notes_on_the_results": {"notes": ["By Löwdin's projections in the DFT code, Au1's d orbitals hold 9.83 electrons, and dxy + dx²−y² − (dxz + dyz)/2 − dz² is −0.01, with z along the axis of Vzz; Au2's d orbitals hold 9.85 electrons, and dxy + dx²−y² − (dxz + dyz)/2 − dz² is −0.01, with z along the axis of Vzz. These counts move charge from anions to cations, so they compare only between sites with like neighbours, and to about 0.03 electron. A positive imbalance makes Vzz more positive, but uneven p orbitals, which aren't counted, often outweigh it.", "The gradient at Au1 and Au2 is less sure than the known error says. Those of linear gold(I) were 11 to 38% too small, and those of square-planar gold(III) up to 1.9 mm/s off, most of all where the measured one is near zero.", "Where the asymmetry is near 1, Vzz's sign and axis say little."]}, "run_times": {"this_property": ["r²SCAN single point with electric field gradients (12 atoms, 135 k-points): 19 s on 4 vCPUs (Intel Xeon).", "r²SCAN single point (12 atoms, 135 k-points): 49 s on 4 vCPUs (Intel Xeon).", "Together these used 4.5 vCPU-minutes."]}}